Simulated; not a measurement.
{"formula": "YBiSe3", "space_group": "P2_1/m", "property": "point defect", "of": {"defect": "Y vacancy"}, "method": {"name": "r²SCAN+rVV10 supercell at one k-point, searched from several starting structures in PBEsol, corrected for its size, and set against HSE06's band edges", "program": "VASP 6.6.1, with our DFT code for the band edges and the permittivity, and pydefect 0.10.1 for the correction"}, "notes": ["Charges from +1 to −3 were calculated, in a supercell of 50 atoms whose images lie 10.9 Å apart. There, at one mean-value k-point, away from Γ, VASP relaxed 33 defect structures with PBEsol, and then, with r²SCAN+rVV10, the best at each charge that the defect held. A relaxation stops, often at its first step in the second functional, once it is predicted to gain under 4 meV more in the first or 8 meV in the second, and that gain is counted. One that runs out of steps may have up to 50 meV left. The size correction (after Kumagai and Oba) uses a static permittivity of 12 to 38 by axis.", "At a charge of −1 or above, the vacancy's holes can bond the anions around it in many ways. So further starting structures brought those anions together, or moved one towards the empty site. The most promising new structures, if any, were also relaxed in r²SCAN+rVV10, and count where it finds them clearly lower. A still lower one isn't ruled out.", "Only the nearest neighbours are listed, so longer bonds may be left out.", "The remaining notes are on the crystal's structure and ground state.", "Without spin–orbit coupling, the gap in r²SCAN+rVV10 of a compound of Pb, Bi or Po can be far wider than the real one, as it is in PbTe and Bi₂Te₃.", "With spin–orbit coupling a gap in r²SCAN+rVV10 is usually too narrow, so it needn't be nearer the real one than the gap without."], "caution": "Some of these results are doubtful; see the notes after them.", "values": {"host_band_gap_eV": 1.92, "stable_charges": [1, -1, -3], "further_charges_may_be_stable": true, "transition_levels": [{"charges": "+1/-1", "above_valence_band_eV": 0.52, "below_conduction_band_eV": 1.4}, {"charges": "-1/-3", "above_valence_band_eV": 0.54, "below_conduction_band_eV": 1.38}], "formation_energy_with_fermi_level_at_valence_band_top_eV": {"+1": 1.91, "0": 2.83, "-1": 2.95, "-3": 4.02}, "formation_energy_with_fermi_level_in_mid_gap_eV": 1.14, "growth_for_these_energies": {"favours_the_defect": "most", "chemical_potentials_from_elements_at_0_K_eV": {"Y": -5.13}, "in_equilibrium_with": ["the phases into which the crystal would decompose, in its place", "solid Y₂Se₃ from the Materials Project", "solid Y₈Se₁₅ (structure by analogy)"]}, "opposite_growth": {"chemical_potentials_from_elements_at_0_K_eV": {"Y": -4.38}, "in_equilibrium_with": ["the phases into which the crystal would decompose, in its place", "elemental Bi", "solid Bi₂Se₃ from the Materials Project", "solid Y₂Se₃ from the Materials Project"], "adds_to_formation_energy_eV": 0.75}, "capture_of_a_carrier": {"charge_before": 1, "captures": "electron", "zero_phonon_line_eV": 1.0, "relaxation_energy_eV": 0.87, "mean_phonon_energy_meV": 13, "huang_rhys_factor": 69.0, "classical_barrier_to_nonradiative_capture_eV": 0.0, "emission_peak_if_radiative_eV": null, "emission_width_at_300_K_eV": null}}, "structure": {"cell": {"a": 7.117, "b": 4.118, "c": 10.389, "beta": 100.81}, "sites": [["Y", "2e", 0.235, 0.25, 0.4784], ["Bi", "2e", 0.3505, 0.25, 0.8555], ["Se", "2e", 0.5559, 0.25, 0.3531], ["Se", "2e", 0.748, 0.25, -0.0154], ["Se", "2e", 0.9761, 0.25, 0.6638]], "relaxed_in": "r²SCAN+rVV10", "starting_structure": "a calculated one from the Alexandria database"}, "ground_state": {"method": "r²SCAN+rVV10", "program": "our DFT code", "energy_above_hull_meV_per_atom": 36, "magnetic_order": "none"}, "notes_on_the_results": {"notes": ["Aligned by the mean electrostatic potential, HSE06's valence-band top lies 0.17 eV below r²SCAN+rVV10's, and its conduction-band bottom 0.11 eV above r²SCAN+rVV10's, whose gap is 1.64 eV with the supercell's settings. These values leave out spin–orbit coupling, which narrows the ground state's gap by 0.78 eV. Unless it is said below, a deep level stays put while those edges move, so its depth changes by that edge's shift.", "The level (+1/−1) takes more than one electron at once (negative U), and there the charge 0 lies 0.40 eV higher. The level (−1/−3) takes more than one electron at once (negative U), and there the charge −2 lies 0.11 eV higher with its hole self-trapped (and its self-interaction taken out).", "At a charge of −3, its 6 nearest Se (at first 2.80 to 2.92 Å away) move by up to 0.4 Å outwards and 0.1 Å inwards. At a charge of −1, its 6 nearest Se (at first 2.80 to 2.92 Å away) move by up to 0.4 Å outwards and 0.8 Å inwards, and two Se have formed a bond of 2.40 Å. At a charge of +1, one Se atom nearby moves 2.4 Å, into the empty site, and then has 2 Se at 2.43 to 2.45 Å.", "These energies put the crystal 36 meV per atom above its competing phases of other formulas, so it is taken as level with them, which narrows the chemical potentials' range or fixes them.", "At a charge of +1 the defect can capture an electron from the conduction-band bottom, which frees 1.00 eV. The atoms then move, by 8.6 amu^½ Å in mass-weighted distance, and give 0.87 eV to phonons, so the emission peaks at 0.13 eV. Of that relaxation, 0.12 eV is the correction for the cell's size, mostly for the ions' polarisation beyond it. The motion and its forces are only those within the cell. By the forces that set off that motion, the phonons' mean energy is 13 meV, and so the Huang–Rhys factor is 69. That makes the band 0.25 eV wide at half its height in the cold, and 0.50 eV at 300 K. The two states' parabolas cross 0.00 eV up, which is the classical barrier to capture without light. Any error in HSE06's gap passes into these energies. This capture is at the level (+1/0), 0.92 eV above the valence-band top and 1.00 eV below the conduction-band bottom. That isn't among the levels above, since the state at a charge of 0 misses being stable by 0.40 eV where it comes nearest. In that state, with one unpaired electron and 70% of the atoms' spin on two Se, one Se atom nearby moves 2.5 Å, into the empty site, and then has 2 Se at 2.41 to 2.93 Å and 1 Y at 2.93 Å. Stiff modes rule the phonons' mean energy, so the Huang–Rhys factor is a lower bound. By these energies so much of what the capture frees goes to phonons that it would hardly give light, so its peak and width are only for information. In our tests in GaN, this method's emission peaks were 0.15 to 0.9 eV too low.", "With the Fermi level at the valence-band top, Bi on Y's site and a distant vacancy of Bi together cost 0.8 eV less, so there this vacancy may turn into such a pair.", "With the Fermi level at the valence-band top, the formation energy is 3.59 eV at a charge of −2. By these runs that charge is never stable.", "With the Fermi level less than 0.58 eV below the conduction-band bottom its energy is below zero, so it would form until it had pushed the Fermi level back."], "on_the_method": {"known_error": "This sort of defect wasn't checked systematically, but donors' levels deeper than 0.1 eV were 0.4 eV from measured ones on average, and anion vacancies' 0.6 eV; formation energies were 0.5 eV off for Schottky and Frenkel pairs, nearly all in halides, and a like calculation of neutral oxygen vacancies was 0.8 eV off."}}, "run_times": {"this_property": ["Our DFT code, r²SCAN single point, 2 runs (10 atoms): 10 s (36 k-points) and 18 s (144 k-points) on 4 vCPUs (AMD EPYC).", "Our DFT code, r²SCAN single point with band energies (10 atoms, 36 k-points, bands at 89 k-points): 8 s on 16 vCPUs (AMD EPYC).", "Our DFT code, r²SCAN single point with band energies, 2 runs (10 atoms, 36 k-points): 14 s (bands at 19 k-points) and 16 s (bands at 41 k-points) on 4 vCPUs (AMD EPYC).", "Our DFT code, HSE06 single point with band energies (10 atoms, 36 k-points, bands at 5 k-points): 2.4 min on 16 vCPUs (AMD EPYC).", "Our DFT code, r²SCAN single point with band energies (10 atoms, 72 k-points, bands at 4 k-points): 16 s on 4 vCPUs (AMD EPYC).", "Our DFT code, r²SCAN DFPT Γ-point phonons, permittivity and Born charges with their ground state (10 atoms, 48 k-points, further k-points of its own for the field's response): 1.7 min on 16 vCPUs (AMD EPYC).", "pydefect, finite-size charge corrections, 42 runs: 2 to 7 s each on 4 vCPUs (AMD EPYC), summing to 2.3 min.", "Its runs, timed or not, include those on the perfect crystal, and any on an element, but not those behind its hull of competing phases."]}}